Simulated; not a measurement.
{"formula": "Ti2V2Ir", "space_group": "I4/mmm", "property": "Bader charges", "method": {"name": "r²SCAN, with Bader's analysis of the density", "program": "our DFT code", "known_error": "In our tests on over 100 crystals, our DFT code's and VASP's mean charges of an element differed by 0.01 e in the median, and by about 0.3 e at most, in perchlorates, where our DFT code's match a calculation with all the electrons."}, "notes": ["A Bader charge is not an oxidation state: in a salt it's usually smaller, and in an alloy it also counts how the atoms share the space.", "Our own script averages the atoms' charges, and gives any maximum of the density on a bond between two like atoms of a non-metal or metalloid to those atoms.", "Electrons between the atoms, as in an electride, count as an atom's unless the density has a maximum there.", "The values leave out spin–orbit coupling."], "caution": "The crystal's structure or ground state is in some doubt; see the notes after the results.", "structure": {"cell": {"a": 3.076, "c": 15.436}, "sites": [["Ti", "4e", 0, 0, 0.3975], ["V", "4e", 0, 0, 0.206], ["Ir", "2a", 0, 0, 0]], "relaxed_in": "r²SCAN", "starting_structure": "a calculated one from the Alexandria database"}, "values": {"mean_charges_e": {"Ti": 1.18, "V": -0.24, "Ir": -1.87}, "mean_basin_volumes_Å3": {"Ti": 10.4, "V": 14.8, "Ir": 22.6}}, "ground_state": {"method": "r²SCAN", "program": "our DFT code", "energy_above_hull_meV_per_atom": 54, "magnetic_order": "antiferromagnetic"}, "notes_on_the_results": {"notes": ["The remaining notes are on the crystal's structure and ground state.", "DFT often gives a metal weak moments that the real one lacks, so this one's may not be real.", "In its magnetic order, a distortion strains the crystal by up to 0.6%, which is averaged out in the structure that is given."]}, "run_times": {"this_property": ["Our DFT code, r²SCAN single point with Bader charges (10 atoms, 800 k-points, spin-polarised): 50 s on 16 vCPUs (AMD EPYC)."]}}